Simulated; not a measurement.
{"subject": "Segregation of Cl in place of Mo to the coincidence interface of tetragonal MoSi2(110) with N-terminated TiN(111)", "series": ["Guests in place of Mo at the coincidence interface of tetragonal MoSi2(110) with N-terminated TiN(111), in which the guest changes", "Cl in place of Mo at the interfaces of MoSi2 (C11b), in which the other material or the faces that meet changes"], "method": "Plane-wave PAW r²SCAN, at a cutoff of 510 eV, with no spin–orbit coupling, zero-point energy or entropy. The periodic cell has 141 sites and one guest for every 0.71 nm² of the interface, 9.0 Å from its images. Its size is fixed, and its second interface, whose atoms are held, is 14.2 Å away across the MoSi2. The learned potential PET-MAD proposed forms at the interface from 35 starts. r²SCAN relaxed 4 of those forms, mostly the likeliest to be lowest. The perfect crystal, in a cell of 81 sites, was searched likewise. Throughout, the perfect crystal included, the guest replaces one Mo atom. It may prefer another sort of site, which isn't compared here. A guest beside a vacancy wasn't tried, and a large one may lie lower there. Nor was it tried on the sites of the TiN or inside that, where it may lie lower. Relaxations ran to 0.015 eV/Å, looser than the program's default, on 6 k-points with a Gaussian smearing of 0.25 eV. Each energy is a single point on 35 k-points, at a smearing of 0.15 eV, with a search for lower electronic states, extrapolated to no smearing. In those the program solves a few k-points and interpolates to the rest, which isn't its default, and the search's trials take a coarser mesh. The other cells' meshes are about as dense. The other methods are such single points on r²SCAN's lowest structures, scaled to their own volume of MoSi2: PBEsol (480 eV, lengths × 0.9978) and RPBE (480 eV, lengths × 1.0101). Neighbours are an element's atoms up to 1.25 times as far as its nearest. A segregation energy is a form's energy less that of the guest's lowest form in the perfect crystal, so a negative one means that the interface binds it. The perfect crystal's lowest form was also relaxed in r²SCAN in a cell of 432 sites. That changes its lowest energy by -0.06 eV in r²SCAN, -0.04 eV in PBEsol and -0.05 eV in RPBE, and the segregation energies count from there. Whether the guest would dissolve or precipitate isn't tested.", "known_errors": "In our tests on 6 cases at interfaces, twice the area moved the lowest segregation energy by 0.04 eV on average (8% of the mean size, and at most 0.11 eV), and the change in the work of separation by 0.07 eV on average (8% of the mean size, and at most 0.18 eV). Harder searches on other potentials found a form over 0.05 eV lower, in the bulk or at the interface, in none of 20 random cases, and on the faces in 4 of 20. None of those tests had a compound wire or SiO2. In MoSi2 and WSi2 a defect's energy can converge slowly with the cell's size. So a weak binding's sign may differ at a lower coverage. ", "lab_check": "Too few measurements could be compared to pass or fail our segregation energies at interfaces. Against the only one, a loosely measured enthalpy at Al's interface with Al₂O₃, r²SCAN bound the guest too weakly, by 57% of the measured size.", "clean_interface": {"method": "r²SCAN", "surface_cells_of_wire_and_partner": [4, 9], "angle_between_their_shortest_lattice_vectors_deg": 0.1, "wire_strain_percent": 0, "partner_principal_strains_percent": [0.9, 0.6], "wire_thickness_A": 14.2, "partner_thickness_A": 9.4, "wire_atoms_in_a_full_layer": 12, "wire_atoms_added_at_the_interface": 6, "wires_outer_layers": [{"atoms": 6, "spacing_from_the_partners_first_layer_A": 0.97}, {"atoms": 12, "spacing_from_the_partners_first_layer_A": 3.25}], "pairs_across_the_interface": {"Mo-N": {"shortest_A": 2.11, "within_2.7_A": {"pairs_per_nm2": 8.5, "mean_A": 2.15}}, "Mo-Ti": {"shortest_A": 2.66, "within_3.77_A": {"pairs_per_nm2": 8.5, "mean_A": 2.81}}, "Si-N": {"shortest_A": 1.81, "within_2.18_A": {"pairs_per_nm2": 16.9, "mean_A": 1.86}}, "Si-Ti": {"shortest_A": 2.41, "within_3.25_A": {"pairs_per_nm2": 14.1, "mean_A": 2.8}}}, "work_of_separation_J_m2": 3.15, "parted_face": "The faces keep the interface's own arrangement or number of atoms, so they aren't both perfect.", "work_of_adhesion_against_a_perfect_face_J_m2": 2.27, "work_of_parting_one_layer_within_the_wire_J_m2": 4.23, "found_by": "learned potentials' searches over translations and the number of the wire's formula units, with the lowest forms relaxed in r²SCAN. The orientation and termination were chosen, and the interface was kept sharp."}, "in_the_perfect_crystal": [{"form": "in place of Mo", "r²SCAN": {"site_without_the_guest": {"neighbours": "10 Si at a mean 2.60 Å and 4 Mo at a mean 3.20 Å", "Voronoi_volume_A3": 13.3}, "guest_off_that_site_A": 0.9, "guest_to_neighbours_A": {"Si": [2.08, 2.46, 2.46, 2.46, 2.46]}, "guest_Voronoi_volume_A3": 14.3, "largest_move_of_the_host_A": 0.36, "guest_Bader_charge_e": -1.06}}], "at_the_interface": [{"form": "off its site, 0.4 Å from the plane, with one Mo site left empty 2.9 Å away", "such_places_per_nm2": 2.82, "r²SCAN": {"site_without_the_guest": {"neighbours": "3 N at a mean 2.15 Å, 4 Si at a mean 2.78 Å, 3 Ti at a mean 2.81 Å and 3 Mo at a mean 3.07 Å", "Voronoi_volume_A3": 13.2}, "guest_off_that_site_A": 2.94, "guest_to_neighbours_A": {"Si": [2.09], "Mo": [2.45], "N": [2.51, 2.63, 2.9]}, "guest_Voronoi_volume_A3": 15.7, "largest_move_of_the_host_A": 0.46, "guest_Bader_charge_e": -0.81, "segregation_energy_eV": -4.94}}, {"form": "off its site, 0.9 Å from the plane, with one Mo site (the tightest) left empty 1.6 Å away", "such_places_per_nm2": 1.41, "r²SCAN": {"site_without_the_guest": {"neighbours": "9 Si at a mean 2.53 Å and 2 Mo at a mean 3.11 Å", "Voronoi_volume_A3": 12.8}, "guest_off_that_site_A": 1.57, "guest_to_neighbours_A": {"Si": [2.24, 2.4, 2.78], "N": [2.68, 2.86]}, "guest_Voronoi_volume_A3": 18.4, "largest_move_of_the_host_A": 1.68, "guest_Bader_charge_e": -0.79, "segregation_energy_eV": -3.72}}, {"form": "in place of Mo, 1.3 Å from the plane (the roomiest site)", "such_places_per_nm2": 1.41, "r²SCAN": {"site_without_the_guest": {"neighbours": "9 Si at a mean 2.62 Å, 4 Mo at a mean 3.24 Å and 3 N at a mean 3.66 Å", "Voronoi_volume_A3": 14.1}, "guest_off_that_site_A": 1.19, "guest_to_neighbours_A": {"Si": [2.24, 2.35, 2.39], "Mo": [2.42], "N": [2.65, 3.1]}, "guest_Voronoi_volume_A3": 16.0, "largest_move_of_the_host_A": 0.41, "guest_Bader_charge_e": -0.92, "segregation_energy_eV": -2.14}}], "lowest_form": {"segregation_energy_eV": {"r²SCAN": -4.94, "PBEsol": -4.28, "RPBE": -4.5}, "agreement": "The methods agree on the sign. In r²SCAN, PBEsol and RPBE the interface binds the guest. They span 0.66 eV, or 13% of the largest."}, "cohesion": {"method": "The cell is parted between its two materials by 13 Å of vacuum, with a dipole correction, and relaxed. The change in the work of separation is the guest's energy on the faces less that in its lowest form at the interface (Rice and Wang's measure), so a positive one strengthens it and a negative one embrittles it. This is ideal brittle parting, with no plasticity, and it matters only as far as the guest gathers there. r²SCAN relaxed 1 of the potential's forms on the faces. The two materials stay joined at the cell's second interface.", "lab_check": "This sort missed its lab check, of the sign of a guest's effect on adhesion. With the guest in the lowest form that counted on either face, r²SCAN (in some cases r²SCAN+rVV10) had the right sign in 12 of 13 cases where it lowers a measured adhesion, and in 6 of 11 where it raises one (3 of 11 before we found values on oxides' faces unsound, and stopped counting them). With the guest kept on the wire's face those were 9 of 13 and 9 of 11. Most of the measurements are loose, and a bare face can be far more reactive than a real one.", "doubts": ["Some of these results are doubtful; see the notes after them."], "with_the_guest_on_the_face_of_the_wire": {"form": "1.8 Å beyond the outermost plane of the face of MoSi2, with one Mo site left empty 2.9 Å away", "r²SCAN": {"site_without_the_guest": {"neighbours": "4 Si at a mean 2.49 Å and 3 Mo at a mean 2.89 Å"}, "guest_off_that_site_A": 2.89, "guest_to_neighbours_A": {"Mo": [2.29]}, "largest_move_of_the_host_A": 1.25, "guest_Bader_charge_e": -0.55, "change_in_work_function_eV": 0.4, "segregation_energy_eV": -10.64}, "change_in_work_of_separation_eV_per_guest": {"r²SCAN": -5.7, "PBEsol": -5.92, "RPBE": -5.69}, "at_this_coverage": {"r²SCAN": {"J_m2": -1.29, "percent_of_the_clean_work": -40.9}}, "agreement": "The methods agree on the sign. In r²SCAN, PBEsol and RPBE it lowers the work of this parting, which may not be the easiest. They span 0.23 eV, or 4% of the largest."}, "with_the_guest_on_the_face_of_the_other_material": "No form there counted, so there's no value, though that parting may be the easier one.", "notes_on_the_results": {"doubts": ["The host's moves on the faces count from a stored cell, which moves by up to 1.1 Å with no guest.", "In r²SCAN, PBEsol and RPBE, on the faces, the cell without the guest is magnetic, and the guest can change its moments.", "So its faces are metastable, and the value of a guest that disturbs them is unsure by up to about 0.3 eV."]}}, "structure": {"about": "The lowest form at the interface, relaxed in r²SCAN, in Å, from the guest outwards. The interface is normal to z.", "cell": [[9.035, 0.0, 0.0], [4.496, 7.837, 0.0], [1.022, 0.592, 23.645]], "atoms": "Cl 0.00 0.00 0.00; Si -0.20 -1.12 -1.75; Mo -0.28 1.82 -1.61; N 0.17 1.63 1.89; N -1.29 -1.30 1.89; Si 2.14 0.53 -1.55; Si -1.04 2.39 0.83; N 1.90 -1.35 1.72; Si -2.51 0.42 -1.65; Ti -1.16 0.48 2.90; Ti 1.86 0.59 2.71; Si -2.53 -2.13 0.78; N -2.60 1.64 1.59; Mo 2.12 -2.23 -1.62; Mo 3.40 -0.30 0.65; Ti 0.30 -2.01 2.87; Si 1.93 -2.90 0.75; Mo -2.45 -2.18 -1.71; Si -0.24 -3.53 -1.57; Mo 0.93 -0.17 -3.81; Si 2.05 3.09 -1.55; N 0.37 -0.31 4.06; N 0.56 -3.87 1.56; Si -1.33 1.15 -3.83; N 3.55 1.54 1.69; Si -2.47 3.08 -1.68; Si -1.37 -1.48 -3.92; Ti 0.48 3.28 2.91; N -4.03 -1.24 1.67; Si 0.89 2.45 -3.82; Ti -2.69 -2.01 3.20; N -2.62 -3.62 1.84; Si 0.94 -2.80 -3.84; N -1.17 2.31 4.17; Si -4.62 -0.94 -1.53; N -2.64 -0.26 4.20; Mo 4.34 1.80 -1.62; N 1.88 2.31 4.07; Ti -4.14 0.49 2.90; Si 3.18 1.14 -3.84; Si 3.19 -1.48 -3.82; N -1.10 -2.94 4.17; Mo -3.61 -0.17 -3.88; N 3.37 -0.30 4.09; N 1.88 -2.92 4.14; Ti 3.32 3.22 2.85; Si 4.91 2.30 0.75; Ti 0.35 1.42 5.29; Mo -1.36 3.75 -3.89; Ti -1.13 -1.18 5.39; Ti 1.85 -1.19 5.28; Si -3.60 -2.79 -3.87; Si -4.69 -3.49 -1.63; Ti -2.67 1.41 5.36; Si -0.20 -0.78 -6.12; Mo 3.16 3.74 -3.87; Mo -0.23 1.81 -6.11; Ti 3.37 1.45 5.27; Si 2.02 0.50 -6.11; Ti -5.57 -2.01 2.92; N -4.18 -2.94 4.21; Si -2.50 0.51 -6.11; N -1.11 0.55 6.57; Mo 2.03 -2.09 -6.11; N 4.88 2.30 4.13; N 1.86 0.54 6.54; N 0.39 -2.05 6.57; Ti -4.13 -1.19 5.40; Mo -2.48 -2.10 -6.12; Ti 1.87 4.05 5.39; Si -0.23 -3.42 -6.11; Si 5.41 2.42 -3.85; N -5.77 -3.83 1.64; Si 2.03 3.12 -6.11; N 0.37 3.14 6.55; Si -2.48 3.12 -6.11; N -2.63 -2.06 6.62; N 3.37 -2.06 6.56; Mo 4.28 1.81 -6.11; Ti 6.38 3.18 3.08; Si -4.73 -0.79 -6.12; Ti 0.38 -0.35 7.81; N 3.37 3.14 6.56; N 4.87 0.56 6.56; Ti -1.17 2.28 7.79; Ti -2.63 -0.33 7.86; Ti 4.87 4.05 5.37; Ti 1.87 2.26 7.77; Mo 0.89 -0.12 -8.38; Si -4.75 -3.42 -6.11; Ti -1.10 -2.97 7.86; Ti 3.38 -0.35 7.77; Ti 1.88 -2.99 7.79; Si -1.35 1.19 -8.39; Si -1.36 -1.42 -8.35; Ti -5.62 -3.77 5.36; Si 0.87 2.48 -8.38; Si 0.92 -2.71 -8.38; Si 3.15 1.19 -8.37; Si 3.13 -1.42 -8.38; N -1.04 -1.17 8.93; N 0.38 1.41 8.98; Mo -3.62 -0.12 -8.36; N 1.90 -1.22 8.98; N -2.63 1.39 8.83; Mo -1.36 -4.03 -8.36; Ti -4.15 -2.97 7.87; Ti 4.89 2.27 7.82; Si -3.60 -2.72 -8.36; N 3.38 1.40 8.93; N 6.38 3.15 6.59; N -1.11 4.02 8.83; N 1.87 3.88 8.84; N -4.25 -1.15 8.84; Si 5.38 2.48 -8.36; Mo 1.91 0.54 10.46; Si -0.47 -0.83 10.65; Si -0.21 -0.73 -10.69; Si -0.34 1.81 10.65; Mo -0.25 1.85 -10.65; N 4.88 4.02 8.83; Si -2.51 0.55 -10.62; Si 1.97 0.54 -10.74; Mo -5.88 -4.04 -8.35; Si 1.89 -2.04 10.65; Mo 2.01 -2.04 -10.65; Mo -2.48 -2.04 -10.58; Si -0.25 -3.35 -10.62; Mo -2.63 0.61 10.87; Si 1.91 3.33 10.58; Si 2.02 3.15 -10.63; Si -2.49 3.19 -10.57; Mo -0.29 -3.42 10.87; Si 4.33 -0.85 10.58; Si 4.09 1.80 10.62; Mo 4.25 1.86 -10.57; Si -2.66 -2.10 11.09; Si -4.77 -0.71 -10.62; Si -4.78 -3.38 -10.53; Mo -4.92 -3.41 10.87; Si 6.43 3.16 11.01"}, "run_times": ["relaxations with the learned potential PET-MAD, which propose the guest's sites, 3 runs (81 to 141 atoms): 62 to 477 s each on 16 vCPUs (AMD EPYC, Intel Xeon).", "r²SCAN relaxation, 13 runs (81 to 141 atoms): 67 to 1,106 s each on 8 vCPUs (AMD EPYC, Intel Xeon).", "r²SCAN single point, with a search for lower electronic states, in the DFT code, 4 runs (81 atoms): 213 to 780 s each on 8 vCPUs (AMD EPYC, Intel Xeon).", "PBEsol stresses of the perfect crystal, for its lattice, in the DFT code (3 atoms): 20 s on 16 vCPUs (AMD EPYC).", "PBEsol single point, with a search for lower electronic states, in the DFT code, 4 runs (81 atoms): 126 to 357 s each on 8 vCPUs (AMD EPYC, Intel Xeon).", "RPBE stresses of the perfect crystal, for its lattice, in the DFT code (3 atoms): 19 s on 16 vCPUs (AMD EPYC).", "RPBE single point, with a search for lower electronic states, in the DFT code, 4 runs (81 atoms): 143 to 208 s each on 8 vCPUs (AMD EPYC).", "r²SCAN single point, with a search for lower electronic states, in the DFT code, 4 runs (141 atoms): 1,029 to 1,738 s each on 16 vCPUs (AMD EPYC, Intel Xeon, Intel Xeon 6975P-C, Intel Xeon Platinum 8259CL).", "PBEsol single point, with a search for lower electronic states, in the DFT code, 2 runs (141 atoms): 714 to 811 s each on 16 vCPUs (Intel Xeon).", "PBEsol single point, with a search for lower electronic states, in the DFT code, 2 runs (141 atoms): 29 to 33 s each on one H200.", "RPBE single point, with a search for lower electronic states, in the DFT code, 2 runs (141 atoms): 707 to 724 s each on 16 vCPUs (Intel Xeon).", "RPBE single point, with a search for lower electronic states, in the DFT code, 2 runs (141 atoms): 32 to 33 s each on one H200.", "r²SCAN relaxation (141 atoms): 34 s on one H200.", "r²SCAN relaxation (141 atoms): 3,390 s on 16 vCPUs (AMD EPYC).", "r²SCAN single point, with a search for lower electronic states, in the DFT code (141 atoms): 35 s on one H200.", "r²SCAN single point, with a search for lower electronic states, in the DFT code (141 atoms): 446 s on 32 vCPUs (AMD EPYC).", "rev-vdW-DF2 stresses of the perfect crystal, for its lattice, in the DFT code (3 atoms): 36 s on 16 vCPUs (Intel Xeon).", "rev-vdW-DF2 single point, with a search for lower electronic states, in the DFT code, 2 runs (81 atoms): 119 to 146 s each on 8 vCPUs (AMD EPYC).", "r²SCAN relaxation (432 atoms): 18 s on one H100.", "r²SCAN single point, with a search for lower electronic states, in the DFT code, 2 runs (432 atoms): 69 to 89 s each on one H100.", "PBEsol single point, with a search for lower electronic states, in the DFT code, 2 runs (432 atoms): 23 to 34 s each on one H100.", "RPBE single point, with a search for lower electronic states, in the DFT code, 2 runs (432 atoms): 29 to 35 s each on one H100.", "rev-vdW-DF2 single point, with a search for lower electronic states, in the DFT code, 2 runs (432 atoms): 34 to 37 s each on one H100."]}